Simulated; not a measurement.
{"formula": "Fr2WF7", "space_group": "C2/c", "property": "a calculation that gave no result", "of": {"calculation": "magnetocrystalline anisotropy", "settings": {"functional": "r2SCAN", "self-consistent": false}}, "method": {"name": "magnetocrystalline anisotropy, for the crystal as relaxed in r²SCAN+U (U = 3 eV on W)", "program": "dft"}, "notes": ["The remaining notes are on the crystal's structure and ground state.", "Nearly all the compounds of Fr from which the hull is built are copies of like elements' compounds, so a missing competing phase is likelier than usual.", "The gap in r²SCAN+U may be too narrow, but a U on Mo or W can also open a gap in a crystal that is really a metal.", "The magnetic orders were compared without spin–orbit coupling, which is strong on W, and can change which is lowest.", "r²SCAN+U can choose the wrong magnetic order, or give one to a crystal that really has none.", "A U can give moments to a compound with one d electron that really has none, as it does the metal SrVO₃, and VO₂, whose ions really pair."], "caution": "The crystal's structure or ground state is in some doubt; see the notes after the results.", "structure": {"cell": {"a": 15.424, "b": 6.728, "c": 11.24, "beta": 137.63}, "sites": [["Fr", "8f", 0.1646, 0.2027, 0.2487], ["W", "4e", 0, 0.7232, 0.25], ["F", "4e", 0, 0.4251, 0.25], ["F", "8f", 0.0827, 0.0377, 0.9057], ["F", "8f", 0.085, 0.2853, 0.6817], ["F", "8f", 0.1581, 0.3617, 0.9819]], "relaxed_in": "r²SCAN+U (U = 3 eV on W)", "starting_structure": "a guess, made by putting other elements into another crystal's structure, with its cell estimated from like compounds, by learned potentials and a fit to DFT's volumes"}, "ground_state": {"method": "r²SCAN+U", "program": "dft", "energy_above_hull_meV_per_atom": 0, "magnetic_order": "ferromagnetic", "kind_of_order_is_decided_in_this_method": false}, "notes_on_the_results": {"notes": ["The anisotropy is not settled, since second variation couldn't be solved, and self-consistent runs alone aren't made for an order of so low a symmetry. The finest k-mesh has 45 points, with a smearing of 0.05 eV.", "The remaining notes are on the crystal's structure and ground state.", "The magnetic order is undecided, since the lowest states are too close to rank with confidence."]}, "run_times": {"this_calculation": ["r²SCAN single point with force-theorem magnetic anisotropy, stopped by an error (20 atoms, 30 k-points, spin-polarised): 72 s on 16 vCPUs (Intel Xeon).", "r²SCAN single point (20 atoms, 30 k-points, spin-polarised): 81 s on 4 vCPUs (Intel Xeon).", "r²SCAN single point (20 atoms, 45 k-points, spin-polarised): 14 s on 16 vCPUs (AMD EPYC).", "pymatgen, Ewald sums of magnetic dipoles: 1 s on 4 vCPUs (AMD EPYC).", "Together these used 28 vCPU-minutes."]}}